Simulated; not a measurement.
{"formula": "Ba5Ru2O10", "space_group": "P6_3/mmc", "property": "electric field gradients and quadrupole couplings", "method": {"name": "r²SCAN", "program": "dft", "known_error": "In our tests on 74 crystals, none a known magnet or with a U, 83 quadrupole couplings lay typically 10% from the measured ones, but small ones can be far off, and in four salts with nearly degenerate d orbitals Fe's Mössbauer splittings were mostly 1.6 to 3 times too large."}, "notes": ["The gradients are for atoms at rest. Vzz is the tensor's principal value of largest size. A coupling is the size of eQVzz/h, for the isotope's tabulated quadrupole moment Q (Stone, IAEA, INDC(NDS)-0833, 2021). A site's number counts its element's sites in the structure's order.", "The gradients are those of the magnetic state, whose order, uneven filling of the orbitals or slight distortion can give a site a gradient or an asymmetry that the structure's symmetry forbids. Where it makes a site's atoms differ, the largest is given. An NQR line leaves out the hyperfine field of that order, which would split it.", "The remaining notes are on the crystal's structure and ground state.", "A real form can lie above another if it is made at high pressure or temperature. DFT can also misrank two forms, as r²SCAN puts rutile above anatase, and hcp Co above bcc.", "r²SCAN can choose the wrong magnetic order, or give one to a crystal that really has none."], "caution": "The crystal's structure or ground state is in some doubt; see the notes after the results.", "structure": {"cell": {"a": 5.968, "c": 17.892}, "sites": [["Ba", "2c", "1/3", "2/3", 0.25], ["Ba", "4e", 0, 0, 0.1355], ["Ba", "4f", "1/3", "2/3", 0.0156], ["Ru", "4f", "1/3", "2/3", 0.6733], ["O", "2a", 0, 0, 0], ["O", "6h", 0.813, 0.626, 0.25], ["O", "12k", 0.4878, 0.9756, 0.6165]], "relaxed_in": "r²SCAN", "starting_structure": "a measured one from the Crystallography Open Database"}, "values": {"sites": {"Ba1": {"Vzz_1e21_V_per_m2": 0.97, "asymmetry": 0.11, "isotope": "137Ba", "quadrupole_coupling_size_MHz": 5.55, "highest_NQR_line_MHz": 2.78}, "Ba2": {"Vzz_1e21_V_per_m2": -15.7, "asymmetry": 0.0, "isotope": "137Ba", "quadrupole_coupling_size_MHz": 89.8, "highest_NQR_line_MHz": 44.9}, "Ba3": {"Vzz_1e21_V_per_m2": -22.7, "asymmetry": 0.0, "isotope": "137Ba", "quadrupole_coupling_size_MHz": 130, "highest_NQR_line_MHz": 64.9}, "Ru": {"Vzz_1e21_V_per_m2": -1.78, "asymmetry": 0.04, "isotope": "101Ru", "quadrupole_coupling_size_MHz": 19.8, "highest_NQR_line_MHz": 5.93}, "O1": {"Vzz_1e21_V_per_m2": -7.58, "asymmetry": 0.01, "Vzz_axis": "along c (towards a neighbouring Ba)", "isotope": "17O", "quadrupole_coupling_size_MHz": 4.69, "highest_NQR_line_MHz": 1.41}, "O2": {"Vzz_1e21_V_per_m2": -5.22, "asymmetry": 0.11, "Vzz_axis": "at right angles to c", "isotope": "17O", "quadrupole_coupling_size_MHz": 3.23, "highest_NQR_line_MHz": 0.966}, "O3": {"Vzz_1e21_V_per_m2": 5.62, "asymmetry": 0.05, "Vzz_axis": "towards a neighbouring Ru", "isotope": "17O", "quadrupole_coupling_size_MHz": 3.48, "highest_NQR_line_MHz": 1.04}}}, "ground_state": {"method": "r²SCAN", "program": "dft", "energy_above_hull_meV_per_atom": 9, "magnetic_order": "antiferromagnetic"}, "notes_on_the_results": {"notes": ["By Löwdin's projections, O1's p orbital along the axis of Vzz holds 1.72 electrons, and the two across it 1.62 each on average; O2's p orbital along the axis of Vzz holds 1.73 electrons, and the two across it 1.60 each on average; O3's p orbital along the axis of Vzz holds 1.52 electrons, and the two across it 1.68 each on average. These counts move charge from anions to cations, so they compare only between sites with like neighbours, and to about 0.03 electron. So small an imbalance says little about the gradient.", "The remaining notes are on the crystal's structure and ground state.", "The crystal lies 9 meV per atom above another structure of this formula, one built by analogy with a form of Ba₅Nb₂O₁₀, in space group C222_1.", "Without a U, the gap in r²SCAN of a compound with moments on an open d shell can be several times too narrow.", "The ground state leaves out spin–orbit coupling, which is strong on Ru, and can change or remove the moments, and with them the order and any gap."]}, "run_times": {"this_property": ["r²SCAN single point with electric field gradients (68 atoms, 40 k-points, spin-polarised): 2.3 min on 16 vCPUs (AMD EPYC).", "r²SCAN single point (68 atoms, 40 k-points, spin-polarised): 4.0 min on 16 vCPUs (AMD EPYC).", "Together these used 1.7 vCPU-hours."]}}